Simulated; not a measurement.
{"formula": "C12H18F12FeN6Sb2", "space_group": "R-3", "property": "electric field gradients and quadrupole couplings", "method": {"name": "r²SCAN+rVV10", "program": "dft", "known_error": "In our tests on 74 crystals, 83 quadrupole couplings of various elements lay typically 10% from the measured ones, and within 25% four times in five, though small ones can be far off."}, "notes": ["The gradients are for atoms at rest. Vzz is the tensor's principal value of largest size. A coupling is the size of eQVzz/h, for the isotope's tabulated quadrupole moment Q (Stone, IAEA, INDC(NDS)-0833, 2021). A site's number counts its element's sites in the structure's order.", "Spin–orbit coupling is left out, which can move the gradients at and beside Sb. In our tests it moved some heavy elements' by next to nothing, and Bi's in Bi₂Se₃ by over half.", "Our tests had no ²H, and no ¹⁴N in a molecule. Where water or a CH₃, NH₃ or NH₄ group turns, a measured coupling is an average, and can be far smaller.", "The remaining notes are on the crystal's structure and ground state.", "In a crystal of molecules, the gap in r²SCAN+rVV10 was typically 35 to 45% narrower than by G₀W₀ in our tests."], "caution": "The crystal's structure or ground state is in some doubt; see the notes after the results.", "structure": {"cell": {"a": 10.726, "c": 17.559}, "sites": [["Fe", "3a", 0, 0, 0], ["Sb", "6c", 0, 0, 0.3333], ["C", "18f", 0.005, 0.2387, 0.9032], ["C", "18f", 0.0093, 0.353, 0.8584], ["N", "18f", 0.0023, 0.1469, 0.9383], ["H", "18f", -0.0112, 0.6619, 0.5348], ["H", "18f", 0.0038, 0.22, 0.1994], ["H", "18f", 0.0405, 0.7829, 0.4565], ["F", "18f", -0.0047, 0.1419, 0.3953], ["F", "18f", -0.0003, 0.1437, 0.7295]], "relaxed_in": "r²SCAN+rVV10", "starting_structure": "a measured one from the Crystallography Open Database"}, "values": {"sites": {"Fe": {"Vzz_1e21_V_per_m2": 0.173, "asymmetry": 0.0}, "Sb": {"Vzz_1e21_V_per_m2": -0.28, "asymmetry": 0.0, "Vzz_axis": "along c", "isotope": "121Sb", "quadrupole_coupling_size_MHz": 3.66, "highest_NQR_line_MHz": 1.1}, "C1": {"Vzz_1e21_V_per_m2": -3.68, "asymmetry": 0.0}, "C2": {"Vzz_1e21_V_per_m2": 2.41, "asymmetry": 0.06}, "N": {"Vzz_1e21_V_per_m2": -4.38, "asymmetry": 0.01, "isotope": "14N", "quadrupole_coupling_size_MHz": 2.17, "highest_NQR_line_MHz": 1.63}, "H1": {"Vzz_1e21_V_per_m2": 2.71, "asymmetry": 0.04, "isotope": "2H", "quadrupole_coupling_size_MHz": 0.187, "highest_NQR_line_MHz": 0.142}, "H2": {"Vzz_1e21_V_per_m2": 2.74, "asymmetry": 0.04, "isotope": "2H", "quadrupole_coupling_size_MHz": 0.189, "highest_NQR_line_MHz": 0.144}, "H3": {"Vzz_1e21_V_per_m2": 2.71, "asymmetry": 0.05, "isotope": "2H", "quadrupole_coupling_size_MHz": 0.188, "highest_NQR_line_MHz": 0.143}, "F1": {"Vzz_1e21_V_per_m2": 15.0, "asymmetry": 0.02}, "F2": {"Vzz_1e21_V_per_m2": 15.0, "asymmetry": 0.01}}}, "ground_state": {"method": "r²SCAN+rVV10", "program": "dft", "energy_above_hull_meV_per_atom": 231, "magnetic_order": "none"}, "notes_on_the_results": {"notes": ["By Löwdin's projections, Sb's p orbital along the axis of Vzz holds 0.49 electrons, and the two across it 0.48 each on average. These counts move charge from anions to cations, so they compare only between sites with like neighbours, and to about 0.03 electron. In our tests an imbalance of under 0.2 electron followed the gradient poorly.", "The remaining notes are on the crystal's structure and ground state.", "Its volume ends 9% smaller than in the measured structure from which it began. The calculation leaves out thermal and zero-point expansion.", "An atom of Fe has a shortest bond of 1.90 Å, against 2.15 in the starting structure. So it may have ended in a lower spin state than the real crystal's, and then the structure, moments and gap aren't the real one's."]}, "run_times": {"this_property": ["r²SCAN+rVV10 single point with electric field gradients (51 atoms, 81 k-points): 13 s on 16 vCPUs (Intel Xeon).", "r²SCAN+rVV10 single point (51 atoms, 81 k-points): 34 s on 16 vCPUs (Intel Xeon).", "Together these used 13 vCPU-minutes."]}}